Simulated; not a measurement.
{"subject": "Diffusion of one Ti adatom on Ta(100)", "series": ["Adatoms on Ta(100), in which the adatom changes", "Ti adatoms on metals' bcc (100) faces, in which the substrate's metal changes"], "substrate": "The cell has Ta₉₆ and one adatom, in 13.18 × 13.18 Å at 90°, and is 23.7 Å high. It was cut from the bcc crystal (a = 3.294 Å in r²SCAN+rVV10), and its lowest 32 atoms are held. The clean slab was relaxed in each semilocal method, also from one random shake, which found nothing lower by over 0.02 eV. No other reconstruction was tried, whatever the real face does.", "method": {"r²SCAN+rVV10": "Plane-wave PAW in the DFT code, with a cutoff of 450 eV (the middle of a smooth one), 3 × 3 k-points centred on Γ, Gaussian smearing of 0.15 eV extrapolated to zero, and a dipole correction. Spin is collinear, with a free moment. Each site and saddle is converged to 0.03 eV/Å on DFT's own forces, and each saddle's DFT curvature along its path is negative or nearly zero, unless a doubt says otherwise. Forces had an SCF tolerance of 1e-6 eV an atom, which is looser than the default. Each energy had the default, and the program's search for lower electronic states.", "PBEsol": "Converged in the same way at its own lattice constant (-0.4%), with a cutoff of 420 eV. Its points began at r²SCAN+rVV10's, and it had no search of its own for other sites or paths.", "RPBE": "Converged in the same way at its own lattice constant (+1.4%), with a cutoff of 420 eV. Its points began at r²SCAN+rVV10's, and it had no search of its own for other sites or paths.", "search": "The learned potential PET-MAD-S v1.6.0, corrected to this case's 15 r²SCAN+rVV10 points, proposed the structures. From 5 unlike places it found 2 sites and traced 2 paths between sites, and 2 exchanges with one surface atom, of which DFT followed the lowest if it came within about 0.6 eV of the hops. Every energy here is DFT's, but which sites a saddle joins, and the stability of each point in other directions, rest on that corrected potential. An exchange that DFT didn't follow can still end far below the adatom's lowest site.", "left_out": "The energies have no zero-point or thermal part, and no spin–orbit coupling. The cell is neutral, and the surface has no defects but those named."}, "known_errors": ["Against 87 measured barriers on flat faces, mostly of metals, r²SCAN+rVV10's median error is 26% (0.08 eV), more often too high than too low, which misses our mark of 20%. Between cases that share an adatom or a substrate and differ by over 0.1 eV, it has the right order in 169 of 186 pairs, with a mean error of 47% of the mean difference. The measurements have errors too, and those of different laboratories sometimes differ severalfold. On the 67 that all three have, the median errors are 25% in r²SCAN+rVV10, 26% in PBEsol and 19% in RPBE.", "Against 26 measured adsorption energies of metal atoms, nearly all on metals, r²SCAN+rVV10's median error is 26% (0.53 eV; always guessing the measured median gives 15%), and it binds too strongly in 21. That misses our mark of 10%.", "A harder search from other starts, begun on another potential, was made for 24 random cases of this sort. It changed none of 31 barriers by over 0.03 eV, and 2 more had a value in only one of the searches. Rearranged structures are only met by chance, and it met one over 0.1 eV below the usual search's lowest in 1 of those cases. In one its lowest site was 1.6 eV (20%) higher.", "In 15 random cases on flat metals, two more layers with a finer k-mesh and more vacuum changed barriers by a mean of 0.01 eV (2% of their mean size) and at most 0.03 eV, and adsorption energies by a mean of 0.04 eV (1% or less of their mean size) and at most 0.14 eV. In 1 case the larger cell gave no barrier. In one more the two cells' lowest sites were unlike structures, 2.8 eV apart.", "In 11 random cases on flat metals, a wider cell changed barriers by a mean of 0.01 eV (3% of their mean size) and at most 0.07 eV, and adsorption energies by a mean of 0.04 eV (1% of their mean size) and at most 0.11 eV. In one more the two cells' lowest sites were unlike structures, 1.1 eV apart."], "meanings": "An adsorption energy is from the clean slab and the free atom, and is negative where the atom binds. A barrier for hopping is the highest saddle on the lowest route that was found from the adatom's lowest site to a copy of it, less that site's energy. A structure counts as rearranged, and not as a site, if an atom of the slab has left its place, or if the adatom lies over 2 Å below where it would touch the slab from above (by covalent radii).", "energies_eV": {"barrier for hopping, in the easiest direction": {"r²SCAN+rVV10": 0.723, "PBEsol": 0.496, "RPBE": 0.591}, "adsorption energy": {"r²SCAN+rVV10": -4.562, "PBEsol": -5.361, "RPBE": -4.386}}, "agreement_between_methods": ["The barrier for hopping spans 0.227 eV among these 3 methods, or 38% of their mean size.", "The adsorption energy spans 0.975 eV among these 3 methods, or 20% of their mean size.", "They agree on the sign of each energy that more than one of them gives."], "rates_per_second": {"about": "At 25, 100, 250 and 400 °C, for crossing one copy of that saddle from the site that its barrier counts from, by transition-state theory with no tunnelling or recrossing. Every method takes r²SCAN+rVV10's prefactors, which treat the adatom alone, on a held slab, as a quantum harmonic oscillator. The prefactors haven't been checked against measurements, and an error of 0.1 eV in a barrier changes a rate 49-fold at 25 °C and 5.6-fold at 400 °C.", "hopping, in the easiest direction": {"prefactor": "4.2e12, 4.2e12, 4.2e12, 4.1e12 (from vibrations of 4.6, 4.6 and 5.6 THz at the site, and 5.0 and 5.9 THz across the saddle)", "r²SCAN+rVV10": "2.5e0, 7.2e2, 4.5e5, 1.6e7", "PBEsol": "1.7e4, 8.4e5, 6.9e7, 8.0e8", "RPBE": "4.3e2, 4.4e4, 8.4e6, 1.6e8", "fastest_over_slowest": "6.9e3, 1.2e3, 1.5e2, 50"}}, "routes_in_r²SCAN+rVV10": {"barrier for hopping, in the easiest direction": "Routes of this height span the whole plane. On the corrected potential one of them has 2 moves, of 1.7 and 1.7 Å, and advances by (0.0, -3.3) Å."}, "sites_and_saddles_in_r²SCAN+rVV10": {"lowest site": {"place": "a fourfold hollow", "nearest_neighbours_A": "4 Ta at 2.76, 1 Ta at 3.13", "height_over_the_clean_slab's_outermost_atom_A": 1.65, "most_displaced_atom_of_the_slab": "Ta, by 0.10 Å", "adatom's_Bader_charge_e": 0.34, "adatom's_Hirshfeld_moment_muB": 1.65, "cell's_moment_muB": 3.47, "change_in_the_work_function_eV": -0.18, "atoms_around_the_adatom_A": "Ti 0.00 0.00 0.00; Ta 1.60 -1.60 -1.57; Ta 1.60 1.61 -1.57; Ta -1.61 -1.60 -1.57; Ta -1.61 1.61 -1.57; Ta 0.00 0.00 -3.13"}, "saddle of the hop": {"energy_over_the_lowest_site_eV": 0.723, "place": "0.7 Å from a fourfold hollow", "nearest_neighbours_A": "2 Ta at 2.51, 1 Ta at 2.83, 2 Ta at 2.95", "height_over_the_clean_slab's_outermost_atom_A": 1.28, "most_displaced_atom_of_the_slab": "Ta, by 0.47 Å", "adatom's_Bader_charge_e": 0.48, "adatom's_Hirshfeld_moment_muB": 0.74, "cell's_moment_muB": 0.91, "change_in_the_work_function_eV": -0.03, "adatom's_rough_share_of_the_motion_along_the_path": 0.72, "atoms_around_the_adatom_A": "Ti 0.00 0.00 0.00; Ta -0.81 2.08 -1.14; Ta -0.81 -2.08 -1.14; Ta 0.65 0.00 -2.75; Ta 2.20 1.57 -1.18; Ta 2.20 -1.57 -1.18; Ta -2.44 0.00 -2.56"}, "other site 1": {"energy_over_the_lowest_site_eV": 0.535, "place": "a bridge", "nearest_neighbours_A": "2 Ta at 2.35", "height_over_the_clean_slab's_outermost_atom_A": 1.16, "most_displaced_atom_of_the_slab": "Ta, by 0.52 Å", "adatom's_Bader_charge_e": 0.52, "adatom's_Hirshfeld_moment_muB": 0.0, "change_in_the_work_function_eV": 0.03, "atoms_around_the_adatom_A": "Ti 0.00 0.00 0.00; Ta 2.13 0.00 -0.99; Ta -2.13 0.00 -0.99; Ta 0.00 -1.55 -2.53; Ta 0.00 1.55 -2.53; Ta 1.65 -3.15 -1.13; Ta 1.65 3.15 -1.13; Ta -1.65 -3.15 -1.13; Ta -1.65 3.16 -1.13"}}, "clean_surface": {"work_function_eV": {"r²SCAN+rVV10": 3.9, "PBEsol": 3.87, "RPBE": 3.62}, "top_layer's_d_band_centre_from_the_Fermi_level_eV": {"r²SCAN+rVV10": {"Ta": 0.92}}}, "free_atom": {"moment_muB": {"r²SCAN+rVV10": 4.0, "PBEsol": 4.0, "RPBE": 3.7}, "note": "Each is that method's lowest state, while the real atom has 2 unpaired electrons (by ASE's table)."}, "run_times": ["r²SCAN+rVV10 relaxation of a bulk metal in the DFT code (1 atoms): 12 s on 8 vCPUs (AMD EPYC).", "r²SCAN+rVV10 relaxation of a clean slab (96 atoms): 1,426 s on 16 vCPUs (AMD EPYC).", "search for sites and paths on the learned potential PET-MAD-S v1.6.0 (97 atoms): 267 s on 8 vCPUs (AMD EPYC).", "r²SCAN+rVV10 single points that steer the search in the DFT code, 2 runs (97 atoms): 29 to 32 s each on one H100.", "search for sites and paths on the learned potential PET-MAD-S v1.6.0, corrected to the DFT points so far, 3 runs (97 atoms): 101 to 256 s each on 8 vCPUs (AMD EPYC, Intel Xeon).", "r²SCAN+rVV10 points that settle a minimum, and its search for lower states, in the DFT code, 2 runs (97 atoms): 65 to 103 s each on one H100.", "r²SCAN+rVV10 points that settle a saddle, and its search for lower states, in the DFT code (97 atoms): 128 s on one H100.", "r²SCAN+rVV10 single point of a clean slab, with the search for lower states, in the DFT code (96 atoms): 3,203 s on 16 vCPUs (AMD EPYC).", "r²SCAN+rVV10 states of a free atom in the DFT code (1 atoms): 146 s on 8 vCPUs (AMD EPYC).", "r²SCAN+rVV10 single points for the adatom's vibrations in the DFT code, 2 runs (97 atoms): 65 to 118 s each on one H100.", "PBEsol relaxation of a bulk metal in the DFT code (1 atoms): 8 s on 8 vCPUs (AMD EPYC).", "PBEsol relaxation of a clean slab, 2 runs (96 atoms): 50 to 502 s each on 16 vCPUs (AMD EPYC).", "PBEsol single point of a clean slab, with the search for lower states, in the DFT code (96 atoms): 601 s on 16 vCPUs (AMD EPYC).", "PBEsol states of a free atom in the DFT code (1 atoms): 24 s on 8 vCPUs (AMD EPYC).", "PBEsol points that settle a minimum, and its search for lower states, in the DFT code (97 atoms): 62 s on one H100.", "PBEsol points that settle a saddle, and its search for lower states, in the DFT code (97 atoms): 103 s on one H100.", "RPBE relaxation of a bulk metal in the DFT code (1 atoms): 9 s on 8 vCPUs (AMD EPYC).", "RPBE relaxation of a clean slab, 2 runs (96 atoms): 108 to 612 s each on 16 vCPUs (AMD EPYC, Intel Xeon).", "RPBE single point of a clean slab, with the search for lower states, in the DFT code (96 atoms): 774 s on 16 vCPUs (Intel Xeon).", "RPBE states of a free atom in the DFT code (1 atoms): 65 s on 8 vCPUs (AMD EPYC).", "RPBE points that settle a minimum, and its search for lower states, in the DFT code (97 atoms): 48 s on one H100.", "RPBE points that settle a saddle, and its search for lower states, in the DFT code (97 atoms): 115 s on one H100."]}